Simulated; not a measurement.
{"material": "amorphous SiO₂/largely crystalline HfO₂ with an oxide layer of 75% Ba and 25% Ag", "family": "dipole layers between amorphous silica and largely crystalline hafnia", "design": {"dopant": "Ba", "codopant": "Ag", "share": 25}, "added_cations_1e14_per_cm2": {"Ag": 1.81, "Ba": 5.44}, "method": "Learned potentials made this structure. NEP89 quenched the two films, and PET-MAD relaxed them, and then, with every mass set to 25 u, melted the middle of the stack at 5000 K, held it at 3200 K for 4.5 ps, cooled it to 1400 K in 9 ps and then to 100 K, and relaxed it. r²SCAN at 500 eV (PAW, Γ point, dipole correction) then relaxed it for up to 12 steps, towards 0.12 eV/Å. Atoms tagged 0 stayed where the potentials put them, and those tagged 2 moved as one body. The undoped stacks' and crystalline oxides' values were calculated beforehand in the DFT code, with the same PAW files. A threshold shift is the vacuum step of a blank, which is the same stack with a layer of HfO₂, less this stack's.", "check_against_measurements": "This method missed its check: for six elements, differences between mean shifts were 0.32 V off, where 0.25 was allowed and predicting no change gives 0.44. That supports a large change's direction, and not its size. The other quantities are unchecked. No measured shift was compared for Ag. No measured shift was compared for Ba.", "limits": "There is no silicon channel, gate metal or fixed charge, and the layer was put at the interface by hand. The potentials have no explicit long-range electrostatics. PET-MAD's energies favour large dipoles more than r²SCAN's do, so it probably exaggerates differences between layers. The slab's free faces can set its gap. The melt's height is fixed by an assumed volume for each oxide, which the added thickness mostly repeats.", "note": "This is one small glass. Its step scatters from glass to glass by 0.6 to 1.2 V, depending on the layer, so only the mean of many is a prediction. A state's shares are as the DFT code divides it among the atoms, and another division would give other shares.", "zero_of_the_shifts": "The blank only adds HfO₂ to HfO₂, which should shift nothing, yet its vacuum step lies 0.26 ± 0.05 V from that of the stack with no layer, for an unknown cause. So the zero of these shifts is unsure by about that much, and those from the blank were mostly more negative than the measured ones.", "threshold_shift_of_all_cells_V": {"mean": -1.365, "standard_error": 0.095, "cells": 126, "mean_from_the_stack_with_no_layer": -1.102}, "r2SCAN": {"vacuum_step_hafnia_less_silica_eV": 0.741, "slab_gap_eV": 3.023, "highest_filled_state_shares": {"Si": 0.0, "O": 0.96, "Hf": 0.04, "Ba": 0.0, "Ag": 0.0}, "lowest_empty_state_shares": {"Si": 0.08, "O": 0.47, "Hf": 0.0, "Ba": 0.08, "Ag": 0.37}, "threshold_shift_V": -3.046, "largest_force_left_eV_per_angstrom": 0.08, "dopants": {"Ag": {"effective_coordination_number": 2.0, "oxygen_bond_angstrom": 2.064, "share_of_its_oxygens_on_Si": 1.0, "share_of_its_oxygens_on_Hf": 0.0}, "Ba": {"effective_coordination_number": 5.58, "oxygen_bond_angstrom": 2.752, "share_of_its_oxygens_on_Si": 0.69, "share_of_its_oxygens_on_Hf": 0.47}}, "Si_O_Si_bridges": 41, "oxygens_on_one_Si": 14, "O_O_bonds": 0}, "structure_from_the_learned_potentials": {"cell_angstrom": [10.5, 10.5, 29.0], "elements": "Si O Si Si Si O O Si O O Si O O O O O Si O Si O O O O Si O Si Si O O O O Si O O O Si Si Si O O O Si Si Si Si O Si O O O O O O Si O O Si O O O O O O O O O Si O O Si O O Hf Hf O O O O Hf O Hf O O O O O O O Hf O O O O Hf Hf O O O Hf Hf O O Hf Hf O O O Hf O O O O O O O Hf Hf O Hf O O O O O O O O Hf O Hf O Hf Hf O O Hf O Hf O Hf O Hf Hf O Ba Ba Ag Ba Ba Ag O O O O Ba Ba O O O", "tags": "000101000001100001110101011000110100001110110110101011000011010011101011212221211122111211212222122122212211221122212211112211121211211221221111111111111111111", "positions_angstrom": [[4.517, 4.554, 6.012], [3.075, 4.313, 6.705], [4.161, 9.939, 6.029], [6.078, 9.132, 12.538], [8.043, 7.101, 6.094], [4.371, 0.792, 10.038], [4.951, 3.144, 5.355], [3.866, 0.668, 8.51], [1.1, 3.578, 8.372], [8.564, 9.489, 8.46], [5.426, 1.963, 6.372], [7.391, 10.126, 12.648], [9.217, 9.783, 10.931], [9.339, 2.092, 8.1], [1.422, 2.11, 6.264], [8.844, 5.83, 5.498], [1.598, 0.598, 6.845], [2.365, 0.272, 11.561], [3.907, 0.69, 11.626], [8.133, 7.495, 10.134], [9.036, 8.365, 6.156], [4.434, 4.136, 10.964], [6.899, 2.22, 6.938], [7.119, 4.224, 13.898], [2.257, 0.732, 8.324], [6.734, 6.894, 10.722], [9.167, 8.667, 9.733], [7.51, 6.721, 7.592], [4.508, 1.939, 7.726], [8.569, 0.456, 6.203], [0.88, 5.078, 14.686], [1.446, 3.914, 13.749], [5.689, 4.797, 7.118], [7.288, 1.249, 10.517], [2.621, 10.382, 5.809], [6.006, 6.187, 7.891], [9.541, 4.578, 6.213], [8.461, 1.982, 6.719], [5.928, 8.232, 11.199], [5.891, 6.166, 9.481], [0.082, 7.935, 9.677], [9.264, 9.726, 6.993], [4.252, 3.689, 12.444], [9.521, 3.089, 11.953], [1.624, 3.633, 6.819], [3.512, 8.46, 16.812], [8.224, 0.459, 11.47], [5.227, 0.574, 5.557], [6.124, 8.138, 13.818], [0.638, 4.596, 5.954], [2.711, 0.262, 15.76], [5.017, 7.252, 7.17], [1.607, 2.432, 14.322], [7.336, 7.384, 14.675], [9.304, 4.631, 7.847], [4.519, 5.859, 5.021], [5.155, 7.275, 5.544], [0.322, 10.137, 7.038], [0.415, 3.766, 12.421], [0.729, 9.3, 16.534], [6.736, 7.377, 5.16], [8.32, 3.855, 12.759], [4.384, 8.617, 5.122], [4.37, 9.854, 7.668], [7.159, 5.846, 11.795], [9.542, 3.507, 10.311], [2.275, 9.164, 16.007], [8.979, 3.137, 5.697], [2.962, 4.366, 13.214], [10.008, 3.449, 8.732], [4.146, 2.035, 12.496], [7.198, 5.715, 14.596], [3.642, 2.731, 22.459], [1.59, 6.202, 19.862], [8.885, 1.32, 21.974], [3.644, 1.359, 23.934], [1.895, 3.849, 22.157], [7.498, 0.312, 15.965], [0.143, 2.735, 22.455], [7.33, 2.49, 20.326], [5.651, 1.177, 19.747], [3.262, 5.037, 19.761], [5.39, 1.321, 21.973], [3.64, 6.619, 23.904], [2.024, 2.165, 18.323], [0.422, 7.857, 20.362], [8.465, 0.875, 18.097], [1.897, 9.106, 22.145], [5.29, 6.156, 19.57], [5.401, 2.446, 18.178], [7.142, 4.18, 23.978], [10.394, 5.234, 19.527], [3.639, 4.177, 23.979], [0.146, 7.989, 22.425], [5.39, 5.327, 23.543], [8.891, 3.846, 22.163], [7.178, 10.284, 19.928], [3.648, 9.415, 23.964], [8.895, 0.065, 23.551], [1.734, 1.946, 16.272], [5.39, 3.847, 22.167], [0.144, 4.18, 23.972], [7.145, 7.986, 22.43], [3.77, 3.541, 18.419], [0.142, 6.619, 23.897], [5.388, 6.574, 21.951], [3.728, 2.438, 20.283], [8.72, 4.196, 19.801], [5.4, 9.104, 22.148], [1.895, 6.579, 21.947], [1.364, 7.054, 18.062], [3.169, 3.373, 16.421], [7.14, 1.361, 23.935], [0.147, 9.417, 23.964], [0.144, 1.36, 23.924], [0.44, 8.856, 18.612], [3.646, 7.987, 22.427], [7.14, 6.62, 23.906], [8.942, 0.905, 20.007], [4.021, 10.458, 20.14], [8.81, 7.684, 14.088], [10.223, 1.889, 16.109], [8.886, 6.576, 21.948], [7.149, 9.416, 23.969], [7.082, 5.358, 19.909], [3.644, 7.612, 20.161], [9.036, 8.593, 18.125], [1.894, 5.327, 23.536], [9.326, 1.494, 12.212], [7.14, 2.733, 22.46], [10.132, 2.624, 20.307], [7.295, 9.465, 17.67], [8.892, 5.327, 23.538], [8.609, 3.804, 17.831], [5.904, 7.881, 18.724], [5.397, 0.065, 23.552], [1.898, 1.323, 21.972], [8.4, 2.211, 16.645], [8.895, 9.104, 22.146], [1.898, 0.065, 23.549], [7.393, 3.138, 15.08], [2.194, 0.915, 19.884], [4.125, 8.987, 18.704], [0.229, 0.033, 19.876], [6.352, 3.355, 9.768], [9.617, 10.093, 14.588], [2.124, 9.337, 13.052], [3.54, 6.02, 15.64], [5.174, 1.372, 15.531], [1.449, 9.348, 10.338], [2.244, 9.865, 18.582], [4.783, 10.109, 12.511], [4.819, 5.254, 17.848], [7.225, 7.908, 16.19], [9.704, 6.102, 16.771], [9.81, 6.424, 12.166], [5.446, 10.389, 17.94], [5.57, 3.956, 13.433], [2.149, 8.19, 14.7]]}, "structure_after_r2SCAN": {"cell_angstrom": [10.5, 10.5, 29.0], "elements": "Si O Si Si Si O O Si O O Si O O O O O Si O Si O O O O Si O Si Si O O O O Si O O O Si Si Si O O O Si Si Si Si O Si O O O O O O Si O O Si O O O O O O O O O Si O O Si O O Hf Hf O O O O Hf O Hf O O O O O O O Hf O O O O Hf Hf O O O Hf Hf O O Hf Hf O O O Hf O O O O O O O Hf Hf O Hf O O O O O O O O Hf O Hf O Hf Hf O O Hf O Hf O Hf O Hf Hf O Ba Ba Ag Ba Ba Ag O O O O Ba Ba O O O", "tags": "000101000001100001110101011000110100001110110110101011000011010011101011212221211122111211212222122122212211221122212211112211121211211221221111111111111111111", "positions_angstrom": [[4.517, 4.554, 6.012], [3.075, 4.313, 6.705], [4.161, 9.939, 6.029], [6.078, 8.987, 12.498], [8.043, 7.101, 6.094], [4.365, 0.706, 10.035], [4.951, 3.144, 5.355], [3.866, 0.668, 8.51], [1.1, 3.578, 8.372], [8.564, 9.489, 8.46], [5.426, 1.963, 6.372], [7.332, 10.047, 12.621], [9.175, 9.594, 10.948], [9.339, 2.092, 8.1], [1.422, 2.11, 6.264], [8.844, 5.83, 5.498], [1.598, 0.598, 6.845], [2.334, 0.169, 11.54], [3.885, 0.533, 11.611], [8.224, 7.333, 10.026], [9.036, 8.365, 6.156], [4.292, 3.902, 10.901], [6.899, 2.22, 6.938], [7.071, 3.967, 13.853], [2.257, 0.732, 8.324], [6.827, 6.788, 10.658], [9.188, 8.578, 9.67], [7.51, 6.721, 7.592], [4.508, 1.939, 7.726], [8.569, 0.456, 6.203], [0.817, 4.776, 14.672], [1.396, 3.634, 13.721], [5.689, 4.797, 7.118], [7.316, 1.131, 10.441], [2.621, 10.382, 5.809], [6.006, 6.187, 7.891], [9.541, 4.578, 6.213], [8.461, 1.982, 6.719], [6.056, 8.136, 11.127], [5.876, 6.116, 9.466], [0.119, 7.92, 9.462], [9.264, 9.726, 6.993], [4.193, 3.483, 12.402], [9.498, 2.925, 11.913], [1.624, 3.633, 6.819], [3.432, 8.07, 16.636], [8.202, 0.318, 11.426], [5.227, 0.574, 5.557], [6.104, 7.942, 13.736], [0.638, 4.596, 5.954], [2.532, -0.126, 15.612], [5.017, 7.252, 7.17], [1.515, 2.126, 14.215], [7.321, 7.129, 14.543], [9.304, 4.631, 7.847], [4.519, 5.859, 5.021], [5.155, 7.275, 5.544], [0.322, 10.137, 7.038], [0.397, 3.578, 12.368], [0.635, 8.768, 16.382], [6.736, 7.377, 5.16], [8.271, 3.641, 12.706], [4.384, 8.617, 5.122], [4.37, 9.854, 7.668], [7.229, 5.655, 11.646], [9.526, 3.459, 10.296], [2.177, 8.752, 15.843], [8.979, 3.137, 5.697], [2.91, 4.114, 13.208], [10.008, 3.449, 8.732], [4.173, 1.831, 12.526], [7.193, 5.465, 14.504], [3.578, 2.227, 22.326], [1.537, 5.723, 19.736], [8.821, 0.816, 21.84], [3.58, 0.855, 23.8], [1.831, 3.345, 22.024], [7.414, -0.022, 15.85], [0.079, 2.23, 22.321], [7.263, 2.019, 20.199], [5.577, 0.726, 19.624], [3.216, 4.567, 19.645], [5.326, 0.816, 21.84], [3.576, 6.115, 23.771], [1.961, 1.727, 18.189], [0.373, 7.369, 20.221], [8.419, 0.485, 17.972], [1.833, 8.602, 22.012], [5.23, 5.719, 19.455], [5.348, 1.997, 18.029], [7.078, 3.676, 23.844], [10.341, 4.752, 19.413], [3.575, 3.673, 23.846], [0.081, 7.485, 22.292], [5.326, 4.823, 23.41], [8.827, 3.342, 22.029], [7.106, 9.828, 19.759], [3.584, 8.911, 23.83], [8.831, -0.44, 23.418], [1.63, 1.586, 16.163], [5.326, 3.343, 22.034], [0.08, 3.675, 23.839], [7.081, 7.482, 22.296], [3.722, 3.1, 18.298], [0.078, 6.115, 23.764], [5.324, 6.07, 21.818], [3.68, 1.962, 20.137], [8.649, 3.748, 19.728], [5.336, 8.6, 22.015], [1.83, 6.075, 21.814], [1.332, 6.571, 17.93], [3.092, 2.982, 16.308], [7.076, 0.857, 23.801], [0.082, 8.913, 23.83], [0.08, 0.856, 23.791], [0.403, 8.388, 18.499], [3.582, 7.482, 22.294], [7.076, 6.115, 23.772], [8.904, 0.418, 19.882], [3.946, 9.985, 19.998], [8.743, 7.463, 13.863], [10.117, 1.565, 16.002], [8.822, 6.071, 21.814], [7.085, 8.912, 23.835], [7.013, 4.916, 19.81], [3.574, 7.148, 20.01], [8.979, 8.205, 18.078], [1.83, 4.823, 23.402], [9.335, 1.329, 12.135], [7.076, 2.229, 22.327], [10.066, 2.135, 20.164], [7.249, 9.094, 17.588], [8.828, 4.823, 23.405], [8.507, 3.422, 17.748], [5.834, 7.437, 18.583], [5.333, -0.439, 23.419], [1.834, 0.819, 21.838], [8.287, 1.858, 16.565], [8.831, 8.6, 22.013], [1.834, -0.439, 23.416], [7.283, 2.84, 14.99], [2.127, 0.459, 19.748], [4.049, 8.537, 18.562], [0.19, -0.447, 19.764], [6.409, 3.356, 9.908], [9.569, 9.812, 14.522], [2.078, 9.117, 12.924], [3.459, 5.642, 15.61], [5.076, 0.923, 15.475], [1.47, 9.281, 10.234], [2.173, 9.436, 18.413], [4.726, 9.884, 12.44], [4.788, 4.798, 17.735], [7.264, 7.598, 16.068], [9.59, 5.694, 16.744], [9.922, 6.225, 12.109], [5.367, 9.948, 17.805], [5.546, 3.834, 13.292], [2.126, 7.847, 14.478]]}, "run_times": ["melt and quench of 2 cells with the learned potential PET-MAD, 64 runs (159 atoms): 2,078 to 5,082 s each on 4 vCPUs (AMD EPYC, Intel Xeon).", "r²SCAN relaxation, 126 runs (159 atoms): 127 to 819 s each on 16 vCPUs (AMD EPYC, Intel Xeon).", "HSE06 single point, 4 runs (159 atoms): 568 to 1,014 s each on 16 vCPUs (AMD EPYC, Intel Xeon)."]}